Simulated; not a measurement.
{"formula": "LiCrSnF6", "space_group": "P312", "property": "relaxed structure and formation energy", "method": {"name": "r²SCAN+U (U = 1 eV on Cr)", "program": "dft", "known_error": "On oxides and halides with a U in our tests, it missed measured formation enthalpies by 0.03 eV per atom and volumes by 1% on average. Its competing phases and elements may have used any of our builds. Put on one zero, their energies agreed within 0.13 meV per atom in nine of ten, but about one magnetic run in fifty ended in another state."}, "notes": ["A learned potential took the relaxation's first steps, and DFT finished it. No distortion of lower symmetry was looked for, except any that an order of spins or orbitals brings, so the crystal may be unstable against one.", "The values with spin–orbit coupling rest on a further run, with no atom moved and the spins started along c. All the others leave it out.", "The hull is built from a list of measured and predicted phases of these elements, in the same method. Most of those were relaxed by a learned potential and then loosely by DFT, which in a few left the potential's cell as it was.", "The energies of the metals with a U, and of O₂, F₂ and Cl₂, each have a shift that is fitted to measured formation enthalpies.", "In our tests on fluorides of Cr and Co, the method favoured the metal's higher valence by about 0.2 eV per metal atom, which bears on the energy above the hull.", "Through its 6 F, Li shares edges with 3 Cr, and corners with 6 Sn. Through its 6 F, Cr shares edges with 3 Li, and corners with 6 Sn. Through its 6 F, Sn shares corners with 6 Li and 6 Cr.", "The formation energy is relative to bcc Li, Cr's fitted energy, grey Sn and F₂'s fitted energy.", "Our list of phases has no other structure of this formula, so none was compared.", "In our tests on five chlorides and bromides, the gap in r²SCAN with a U was up to 1.5 eV too narrow. We have tested no fluoride, whose gap may be several eV too narrow.", "r²SCAN+U can choose the wrong magnetic order, or give one to a crystal that really has none."], "caution": "Some of these results are doubtful; see the notes after them.", "values": {"formation_energy_eV_per_atom": -2.853, "energy_above_hull_meV_per_atom": 24, "band_gap_eV": 3.02, "gap_is_direct": false, "least_direct_gap_eV": 3.43, "density_g_per_cm3": 4.06, "volume_Å3_per_atom": 13.24, "magnetic_order": "ferromagnetic", "kind_of_order_is_decided_in_this_method": false, "net_moment_μB_per_formula_unit": 3.0, "formation_energy_with_spin_orbit_eV_per_atom": -2.849, "band_gap_with_spin_orbit_eV": 3.04, "dimensions_of_bonding": 3, "is_polar": false, "nearest_neighbours_Å": {"Cr–F": 1.92, "Li–F": 2.02, "Sn–F": 2.41}, "neighbours": {"Li": "6 F at 2.02 Å [LiF₆ octahedron, angles 79 to 94°]", "Cr": "6 F at 1.92 Å [CrF₆ octahedron, angles 84 to 93°]", "Sn": "6 F at 2.41 Å [SnF₆ octahedron, angles 85 to 97°]", "F": "1 Cr at 1.92 Å, 1 Li at 2.02 Å and 1 Sn at 2.41 Å"}, "shortest_distances_of_other_pairs_Å": {"Li–Cr": 2.98, "Li–Sn": 3.94, "Cr–Sn": 3.94}, "lowest_mixture_of_other_formulas": [{"formula": "LiCrF4", "space_group": "P2_1/c", "share_of_atoms": 0.667, "formation_energy_eV_per_atom": -3.106, "structure_is_by_analogy": true}, {"formula": "SnF2", "space_group": "Pbcn", "share_of_atoms": 0.333, "formation_energy_eV_per_atom": -2.42, "structure_is_from": "our own calculations"}], "energy_above_that_mixture_meV_per_atom": 24}, "structure": {"cell": {"a": 5.161, "c": 5.166}, "sites": [["Li", "1a", 0, 0, 0], ["Cr", "1c", "1/3", "2/3", 0], ["Sn", "1f", "2/3", "1/3", 0.5], ["F", "6l", 0.0384, 0.3487, 0.7915]], "relaxed_in": "r²SCAN+U (U = 1 eV on Cr)", "before_relaxation": {"source": "a calculated one from the Alexandria database", "space_group": "P312", "cell": {"a": 5.281, "c": 5.186}, "sites": [["Li", "1a", 0, 0, 0], ["Cr", "1c", "1/3", "2/3", 0], ["Sn", "1f", "2/3", "1/3", 0.5], ["F", "6l", 0.0378, 0.3499, 0.7893]]}}, "notes_on_the_results": {"notes": ["Another state ties with parallel spins, which are shown by convention.", "The lowest orders that were compared lie within 1 meV per magnetic atom of each other, so in this method the crystal would order only below about 10 K, if at all, unless other pairs of spins couple more strongly.", "The SnF₂ in the mixture lies 4 meV per atom below a measured form, which is in space group C2/c (COD 1523455).", "The magnetic order is undecided, since the lowest states are too close to rank with confidence.", "The gap depends on the order: in r²SCAN+U and on the same k-points, another state, with opposed spins and no net moment, has a gap that is 0.34 eV wider.", "Occupations of the d shells' natural orbitals, out of 1 for each spin, with U = 1 eV on Cr: Cr, majority 0.98 × 2, 0.97, 0.25 × 2 and minority 0.20 × 2, 0.09 × 2, 0.08.", "The band gap is indirect, from a point near k = (0.66, −0.33, 0.13) to a point near k = (0.34, 0.31, 0.36). Both edges of the gap belong to the majority spin. The least direct gap within one spin lies at a point near k = (0.5, 0, 0.12). Here k is in the reciprocal axes of the conventional cell."]}, "run_times": {"relaxation_and_ground_state": ["The learned potential PET-OMat, first guess at the structure, which DFT may not use (9 atoms): 6 s on 4 vCPUs (AMD EPYC).", "r²SCAN+U single point, 8 runs: from 7 s (9 atoms, 4×4×4 k-mesh, light settings) to 36 s (9 atoms, 8×8×8 k-mesh, spin-polarised) on 4 vCPUs (Intel Xeon), summing to 2.3 min.", "r²SCAN+U single point, 2 runs (spin-polarised): 22 s (36 atoms, 16 k-points, light settings) and 30 s (18 atoms, 256 k-points) on 16 vCPUs (Intel Xeon).", "r²SCAN+U relaxation (9 atoms, 96 k-points, spin-polarised, 6 steps): 28 s on 4 vCPUs (Intel Xeon).", "r²SCAN+U single point with band energies, 3 runs (9 atoms, 8×8×8 k-mesh, spin-polarised): from 12 s (bands at 36 k-points) to 18 s (bands at 65 k-points) on 16 vCPUs (Intel Xeon), summing to 43 s.", "r²SCAN+U single point with band energies (9 atoms, 4×4×4 k-mesh, bands at 19 k-points, spin-polarised): 16 s on 4 vCPUs (Intel Xeon).", "r²SCAN+U+SOC single point with band energies (9 atoms, 4×4×4 k-mesh, bands at 19 k-points): 30 s on 4 vCPUs (Intel Xeon).", "Together these used 40 vCPU-minutes."]}}